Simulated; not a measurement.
{"formula": "NiPt4Cu4", "space_group": "I4/mmm", "property": "Bader charges", "method": {"name": "r²SCAN, with Bader's analysis of the density", "program": "our DFT code", "known_error": "In our tests on over 100 crystals, our DFT code's and VASP's mean charges of an element differed by 0.01 e in the median, and by about 0.3 e at most, in perchlorates, where our DFT code's match a calculation with all the electrons."}, "notes": ["A Bader charge is not an oxidation state: in a salt it's usually smaller, and in an alloy it also counts how the atoms share the space.", "Our own script averages the atoms' charges, and gives any maximum of the density on a bond between two like atoms of a non-metal or metalloid to those atoms.", "Electrons between the atoms, as in an electride, count as an atom's unless the density has a maximum there.", "The values leave out spin–orbit coupling."], "caution": "The crystal's structure or ground state is in some doubt; see the notes after the results.", "values": {"mean_charges_e": {"Ni": 0.36, "Pt": -0.38, "Cu": 0.29}, "mean_basin_volumes_Å3": {"Ni": 10.3, "Pt": 16.5, "Cu": 10.7}}, "structure": {"cell": {"a": 8.066, "c": 3.662}, "sites": [["Ni", "2a", 0, 0, 0], ["Pt", "8h", 0.3346, 0.3346, 0], ["Cu", "8i", 0.3394, 0, 0]], "relaxed_in": "r²SCAN", "starting_structure": "a calculated one from the Alexandria database"}, "ground_state": {"method": "r²SCAN", "program": "our DFT code", "energy_above_hull_meV_per_atom": 73, "magnetic_order": "antiferromagnetic"}, "notes_on_the_results": {"notes": ["The remaining notes are on the crystal's structure and ground state.", "Only some starts reach its moments, and DFT often gives such a metal moments that the real one lacks, so this one's may not be real."]}, "run_times": {"this_property": ["Our DFT code, r²SCAN single point with Bader charges (18 atoms, 540 k-points, spin-polarised): 2.0 min on 16 vCPUs (AMD EPYC)."]}}